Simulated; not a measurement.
{"material": "amorphous Sb₄₇Ge₁₅Te₃₈", "nominal_atomic_percent": {"Ge": 15.0, "Sb": 47.0, "Te": 38.0}, "how_its_cells_were_made": "A learned potential (a NEP) cooled 6 melts of about 100 atoms (starting temperature 1200 K) at 0.7 to 6.3 K/ps, under 0.3 GPa, and another, PET-MAD, annealed them. VASP, in r²SCAN+rVV10 without spin, then relaxed each glass's atoms and volume at 0 K. The melts were cooled under a load, which was chosen to bring six trial glasses near their measured densities. So fast a quench leaves more disorder than a real glass has, and the composition may really crystallise or unmix.", "cell": "Number 6 of 6. One cell's values scatter about the glass's.", "atoms_in_the_cell": {"Ge": 15, "Sb": 48, "Te": 39}, "structure": {"method": "A learned potential's quench, last relaxed in r²SCAN+rVV10 by our DFT code.", "cubic_cell_side_angstrom": 14.86, "positions_angstrom": {"Ge": [[0.77, 1.67, 2.87], [13.64, 3.33, 13.99], [11.73, 4.86, 5.41], [3.93, 0.13, 12.98], [3.38, 3.03, 10.28], [7.68, 13.65, 9.47], [14.35, 4.66, 1.15], [7.96, 3.08, 2.53], [4.37, 8.68, 7.84], [2.11, 13.15, 4.1], [0.43, 10.9, 10.16], [11.62, 14.1, 12.45], [10.02, 12.95, 3.85], [11.5, 8.34, 3.6], [2.45, 13.21, 1.64]], "Sb": [[0.76, 3.01, 12.12], [1.61, 10.67, 1.41], [12.15, 1.16, 14.61], [5.31, 4.74, 9.38], [9.0, 11.18, 12.29], [13.09, 6.91, 0.5], [13.66, 3.57, 3.56], [8.11, 0.28, 14.68], [9.61, 7.05, 10.49], [1.23, 0.51, 5.28], [8.74, 0.5, 2.59], [7.16, 8.38, 9.72], [11.94, 2.56, 10.07], [0.84, 12.29, 12.59], [8.65, 7.56, 14.45], [11.35, 1.76, 2.51], [7.61, 4.18, 4.91], [7.96, 6.89, 7.36], [11.15, 13.08, 8.56], [2.5, 9.51, 6.01], [8.22, 9.35, 3.22], [7.72, 3.07, 10.39], [4.73, 11.49, 10.98], [13.12, 11.87, 6.75], [9.8, 2.6, 13.67], [5.27, 6.84, 11.31], [0.36, 0.67, 8.59], [1.21, 6.57, 9.99], [7.76, 11.57, 6.46], [2.26, 7.47, 1.61], [9.18, 10.92, 8.91], [13.24, 9.7, 8.73], [3.9, 7.86, 4.02], [3.17, 4.5, 3.96], [3.61, 2.08, 5.75], [12.55, 5.97, 7.94], [2.94, 13.77, 10.77], [4.28, 1.15, 2.06], [4.86, 13.7, 0.36], [4.16, 11.73, 5.05], [10.4, 8.42, 8.03], [4.0, 0.88, 8.67], [4.61, 7.36, 14.81], [0.22, 11.24, 3.92], [9.83, 4.34, 8.66], [13.18, 12.55, 2.2], [0.38, 8.09, 13.75], [2.2, 4.64, 1.21]], "Te": [[13.86, 10.64, 14.29], [4.36, 10.34, 2.54], [9.9, 2.91, 6.08], [5.15, 2.37, 12.22], [10.9, 10.54, 5.1], [12.56, 14.53, 4.14], [14.45, 4.13, 9.16], [9.78, 4.38, 1.13], [12.64, 1.14, 7.54], [9.99, 12.96, 14.45], [3.83, 6.07, 7.3], [14.15, 0.46, 11.25], [0.78, 4.61, 5.4], [3.15, 10.94, 13.48], [12.17, 11.82, 11.09], [10.71, 8.7, 12.58], [5.88, 3.24, 0.97], [6.77, 13.36, 11.99], [6.52, 8.81, 5.81], [5.61, 0.53, 4.48], [7.17, 5.48, 12.85], [5.56, 12.42, 8.07], [2.14, 1.66, 14.19], [6.91, 9.7, 13.71], [10.49, 9.43, 1.35], [7.48, 11.98, 2.8], [9.25, 14.07, 6.21], [6.61, 7.1, 1.95], [9.8, 0.6, 10.99], [11.9, 4.76, 12.67], [2.6, 9.3, 10.05], [0.16, 14.47, 1.02], [13.8, 7.69, 11.26], [6.86, 1.22, 8.37], [14.01, 7.96, 2.98], [2.16, 5.64, 12.64], [14.56, 7.8, 7.02], [9.71, 6.31, 4.3], [0.88, 12.71, 8.12]]}}, "density": {"method": "The volume that VASP's r²SCAN+rVV10 gave after the learned potential's quench.", "known_error": "It was about 4% under the measured density in 32 chalcogenide glasses and films.", "g_per_cm3": 6.03}, "thermal_conductivity": {"method": "Calculated by the harmonic theory of Allen and Feldman, in r²SCAN+rVV10 without spin, by our plane-wave PAW DFT code. That relaxed the cell's atoms again at its volume, to 0.003 eV/Å, and found its force constants by perturbation theory, at 300 eV and Γ. They were interpolated to 4×4×4 wavevectors. The long-ranged forces of the Born charges are left out in this cell, where the filled and empty levels at that k-point, which may be a defect's, lie within 0.5 eV, and the levels there are smeared by 0.05 eV. A mode's diffusivity sums its couplings to the others by the heat flux, and we gave that sum's delta function a Gaussian's standard deviation of 0.28 meV, which is four spacings of the lower half of the modes. The modes have Bose–Einstein statistics, and the structure is frozen at every temperature. Anharmonicity, the long free paths of sound waves, any electrons' heat and a film's interfaces are left out.", "known_error": "It usually reads low, and it failed its check on changes. For about 35 chalcogenide glasses and films at room temperature, it gave a median of about 0.75 of the measured value, and 0.6 to 1.15 for eight in ten. Most bulk selenides read about 0.7, as did Ge₂Sb₂Te₅, the best-measured film, while one laboratory's films and two Te-rich glasses mostly read high. It followed the changes among bulk Ge–Ga–Se glasses, but among like tellurides it did worse than assuming none. Other temperatures are unchecked, and many such glasses soften or crystallise below 600 K.", "at_300_k_w_per_m_k": 0.177, "along_x_y_and_z_at_300_k_w_per_m_k": [0.164, 0.195, 0.173], "by_temperature_w_per_m_k": {"100 K": 0.166, "150 K": 0.173, "200 K": 0.175, "250 K": 0.177, "300 K": 0.177, "400 K": 0.178, "500 K": 0.178, "600 K": 0.179}}, "notes_on_the_results": {"remarks": ["3 of the 6 melts showed Bragg peaks at first, and ended amorphous only when cooled again, faster."]}, "run_times": ["r²SCAN+rVV10 relaxation, perturbation theory and Allen–Feldman sums in our DFT code (102 atoms): 2,849 s on 16 vCPUs (AMD EPYC)."]}